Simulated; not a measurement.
{"formula": "CsTbS2", "space_group": "R-3m", "property": "effective masses", "method": {"name": "r²SCAN+rVV10 without spin–orbit coupling or phonons, as the bare bands' conductivity masses, averaged over each edge's carriers at 300 K", "program": "Our DFT code and BoltzTraP2 26.3.1", "known_error": "We have no test with 4f electrons in the core, and in our tests against HSE06 with spin–orbit coupling, r²SCAN's mean masses were 8% off for the electrons of 12 semiconductors and 13% off for the holes of nine, which were mostly too light."}, "notes": ["A carrier's mass is the harmonic mean over directions.", "The distance to the next band is the least at one k-point, among the states within 0.1 eV of the edge.", "Real 4f levels, which are left out, can lie within the gap, and then take the place of a band edge.", "Spin–orbit coupling splits a degenerate valence top, and can make the holes' density-of-states mass lighter.", "Coordinates of k are in the reciprocal axes of the conventional cell.", "The remaining notes are on the crystal's structure and ground state.", "Tb is calculated as trivalent, with its 4f electrons held in the core, so their moment and levels are left out. Its PAW file is pslibrary's, regenerated with an added f projector that was set by agreement with VASP.", "The gap in r²SCAN+rVV10 is usually too narrow, but the 4f levels that are left out, above all Pr's and Tb's, can really lie inside a wide gap, and make the real one narrower still."], "structure": {"cell": {"a": 4.073, "c": 24.077}, "sites": [["Cs", "3a", 0, 0, 0], ["Tb", "3b", 0, 0, 0.5], ["S", "6c", 0, 0, 0.2279]], "relaxed_in": "r²SCAN+rVV10", "starting_structure": "a calculated one from the Materials Project"}, "values": {"electron_mass_mₑ": 0.47, "electron_masses_by_direction_mₑ": {"in the ab plane": 0.44, "along c": 0.57}, "electron_density_of_states_mass_mₑ": 1.2, "effective_density_of_conduction_states_at_300_K_per_cm3": 3.1e+19, "conduction_bottom_at": "zone-boundary point k = (0, 0.5, 1)", "distance_to_the_next_conduction_band_eV": 2.1, "hole_mass_mₑ": 0.93, "hole_masses_by_direction_mₑ": {"in the ab plane": 0.67, "along c": 4.6}, "hole_density_of_states_mass_mₑ": 1.9, "effective_density_of_valence_states_at_300_K_per_cm3": 6.5e+19, "valence_top_at": "Γ", "distance_to_the_next_valence_band_eV": 0.0}, "ground_state": {"method": "r²SCAN+rVV10", "program": "our DFT code", "energy_above_hull_meV_per_atom": 0, "magnetic_order_without_4f_moments": "none"}, "notes_on_the_results": {"notes": ["Two bands meet at the valence top."]}, "run_times": {"this_property": ["Our DFT code, r²SCAN+rVV10 single point with band energies, 6 runs (4 atoms, 100 k-points): from 7 s (bands at 58 k-points) to 15 s (bands at 320 k-points) on 4 vCPUs (AMD EPYC), summing to 69 s.", "BoltzTraP2, band interpolation and Boltzmann transport (4 atoms, 4 bands, 580 irreducible k-points): 43 s on 4 vCPUs (AMD EPYC).", "Together these used 7.5 vCPU-minutes."]}}